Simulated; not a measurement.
{"formula": "Sc5TiAu6", "space_group": "Immm", "property": "electric field gradients and quadrupole couplings", "method": {"name": "r²SCAN", "program": "dft", "known_error": "These runs use the DFT code's usual PAW data, as the ground state did."}, "notes": ["The gradients are for atoms at rest. Vzz is the tensor's principal value of largest size. A coupling is the size of eQVzz/h, for the isotope's tabulated quadrupole moment Q (Stone, IAEA, INDC(NDS)-0833, 2021). A site's number counts its element's sites in the structure's order.", "Spin–orbit coupling is left out, which can move the gradients at and beside Au. In our tests it moved some heavy elements' by next to nothing, and Bi's in Bi₂Se₃ by over half.", "The gradients are those of the magnetic state, whose order, uneven filling of the orbitals or slight distortion can give a site a gradient or an asymmetry that the structure's symmetry forbids. Where it makes a site's atoms differ, the largest is given. An NQR line leaves out the hyperfine field of that order, which would split it.", "The remaining notes are on the crystal's structure and ground state.", "r²SCAN can give a metal moments that are too large, or that the real one lacks, and can choose the wrong order."], "caution": "Some of these results are doubtful; see the notes after them.", "values": {"sites": {"Sc1": {"Vzz_1e21_V_per_m2": -1.27, "asymmetry": 0.78, "isotope": "45Sc", "quadrupole_coupling_size_MHz": 6.73, "highest_NQR_line_MHz": 1.35}, "Sc2": {"Vzz_1e21_V_per_m2": -0.6, "asymmetry": 0.44, "isotope": "45Sc", "quadrupole_coupling_size_MHz": 3.2, "highest_NQR_line_MHz": 0.671}, "Sc3": {"Vzz_1e21_V_per_m2": -0.13, "asymmetry": 0.9, "isotope": "45Sc", "quadrupole_coupling_size_MHz": 0.677, "highest_NQR_line_MHz": 0.132}, "Ti": {"Vzz_1e21_V_per_m2": 0.27, "asymmetry": 0.5, "isotope": "49Ti", "quadrupole_coupling_size_MHz": 1.62, "highest_NQR_line_MHz": 0.339}, "Au1": {"Vzz_1e21_V_per_m2": -12.2, "asymmetry": 0.54, "Vzz_axis": "along b (towards a neighbouring Au)", "isotope": "197Au", "quadrupole_coupling_size_MHz": 161, "highest_NQR_line_MHz": 84.4}, "Au2": {"Vzz_1e21_V_per_m2": -5.38, "asymmetry": 0.68, "Vzz_axis": "along its bonds to Sc and Ti", "isotope": "197Au", "quadrupole_coupling_size_MHz": 71.1, "highest_NQR_line_MHz": 38.2}}}, "structure": {"cell": {"a": 4.737, "b": 6.864, "c": 14.072}, "sites": [["Sc", "2a", 0, 0, 0], ["Sc", "4i", 0, 0, 0.3477], ["Sc", "4j", 0.5, 0, 0.1728], ["Ti", "2d", 0.5, 0, 0.5], ["Au", "4h", 0, 0.2761, 0.5], ["Au", "8l", 0, 0.2387, 0.1704]], "relaxed_in": "r²SCAN", "starting_structure": "a calculated one from the Alexandria database"}, "ground_state": {"method": "r²SCAN", "program": "dft", "energy_above_hull_meV_per_atom": 37, "magnetic_order": "ferromagnetic", "kind_of_order_is_decided_in_this_method": false}, "notes_on_the_results": {"notes": ["By Löwdin's projections in the DFT code, Au1's d orbitals hold 9.60 electrons, and dxy + dx²−y² − (dxz + dyz)/2 − dz² is +0.01, with z along the axis of Vzz; Au2's d orbitals hold 9.61 electrons, and dxy + dx²−y² − (dxz + dyz)/2 − dz² is −0.01, with z along the axis of Vzz. These counts move charge from anions to cations, so they compare only between sites with like neighbours, and to about 0.03 electron. A positive imbalance makes Vzz more positive, but uneven p orbitals, which aren't counted, often outweigh it.", "The gradient at Au1 and Au2 is less sure than the known error says. Those of linear gold(I) were 11 to 38% too small, and those of square-planar gold(III) up to 1.9 mm/s off, most of all where the measured one is near zero.", "At Sc1, Sc2, Sc3 and Ti, a coarser mesh of k-points may change the gradient by up to a quarter, or by 0.04 × 10²¹ V/m² where it is small.", "Where the asymmetry is near 1, Vzz's sign and axis say little.", "The remaining notes are on the crystal's structure and ground state.", "The magnetic order is undecided, since the lowest states are too close to rank with confidence."]}, "run_times": {"this_property": ["r²SCAN single point with electric field gradients (12 atoms, 960 k-points, spin-polarised): 78 s on 16 vCPUs (Intel Xeon).", "r²SCAN single point with electric field gradients on a coarser k-mesh as a check (12 atoms, 432 k-points, spin-polarised): 3.3 min on 4 vCPUs (Intel Xeon).", "r²SCAN single point (12 atoms, 432 k-points, spin-polarised): 71 s on 16 vCPUs (Intel Xeon).", "Together these used 53 vCPU-minutes."]}}